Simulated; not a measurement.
{"formula": "Sr2NiTiO6", "space_group": "Fm-3m", "property": "Bader charges", "method": {"name": "r²SCAN+U (U = 2.4 eV on Ni and 1.4 eV on Ti), with Bader's analysis of the density", "program": "our DFT code", "known_error": "In our tests on over 100 crystals, our DFT code's and VASP's mean charges of an element differed by 0.01 e in the median, and by about 0.3 e at most, in perchlorates, where our DFT code's match a calculation with all the electrons."}, "notes": ["A Bader charge is not an oxidation state: in a salt it's usually smaller, and in an alloy it also counts how the atoms share the space.", "Our own script averages the atoms' charges, and gives any maximum of the density on a bond between two like atoms of a non-metal or metalloid to those atoms.", "The remaining notes are on the crystal's structure and ground state.", "In a compound of low-spin Fe, Co or Ni without moments, the gap in r²SCAN+U can be too wide as well as too narrow."], "structure": {"cell": {"a": 7.644}, "sites": [["Sr", "8c", 0.25, 0.25, 0.25], ["Ni", "4a", 0, 0, 0], ["Ti", "4b", 0.5, 0.5, 0.5], ["O", "24e", 0.2453, 0, 0]], "relaxed_in": "r²SCAN+U (U = 2.4 eV on Ni and 1.4 eV on Ti)", "starting_structure": "a calculated one from the Alexandria database"}, "values": {"mean_charges_e": {"Sr": 1.62, "Ni": 1.6, "Ti": 2.33, "O": -1.2}, "mean_basin_volumes_Å3": {"Sr": 14.8, "Ni": 6.5, "Ti": 6.7, "O": 11.5}}, "ground_state": {"method": "r²SCAN+U", "program": "our DFT code", "energy_above_hull_meV_per_atom": 68, "magnetic_order": "none"}, "run_times": {"this_property": ["Our DFT code, r²SCAN+U single point with Bader charges (10 atoms, 7×7×7 k-mesh): 9 s on 4 vCPUs (AMD EPYC)."]}}